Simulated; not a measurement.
{"formula": "RuP4", "space_group": "P-1", "property": "an insulator's gap by self-consistent GW, with excitons in the screening", "method": {"name": "QSGW with the vertex, starting from the crystal as relaxed in r²SCAN", "program": "VASP 6.6.1; our DFT code", "as_run": ["QSGW with the vertex, by VASP on top of our DFT code's G₀W₀, on the structure that r²SCAN relaxed in our DFT code, without spin–orbit coupling or phonons. Starting from HSE06, the levels and orbitals are iterated in both G and the screening, first plainly and then with the attraction between electrons and holes in the screening."], "by_quantity": ["band gap, least direct gap: QSGW with the vertex"], "in_general": "Quasiparticle self-consistent GW, with a vertex that adds the attraction between electrons and holes to its screening, and so removes most of plain QSGW's excess. A like method missed measured gaps by 0.3 eV on average over 101 crystals (Großmann and colleagues, 2025). Spin–orbit coupling and phonons, which both narrow gaps, are left out. Our DFT code calculates the first step and VASP the further cycles. Our own scripts extrapolate the first step in plane waves and k-points, add the cycles' change, corrected for their coarse mesh, and interpolate onto denser bands."}, "notes": ["QSGW with the vertex, by VASP on top of our DFT code's G₀W₀, on the structure that r²SCAN relaxed in our DFT code, without spin–orbit coupling or phonons. Starting from HSE06, the levels and orbitals are iterated in both G and the screening, first plainly and then with the attraction between electrons and holes in the screening.", "The attraction between electrons and holes makes the electrons screen more strongly, and that is what narrows the gap."], "values": {"band_gap_by_QSGW_with_the_vertex_in_eV": 1.71, "least_direct_gap_by_QSGW_with_the_vertex_in_eV": 1.93}, "structure": {"cell": {"a": 4.732, "b": 7.17, "c": 7.548, "alpha": 111.1, "beta": 90.37, "gamma": 100.52}, "sites": [["Ru", "1a", 0, 0, 0], ["Ru", "2i", 0.0587, 0.6265, 0.3291], ["P", "2i", 0.1787, 0.1616, 0.7849], ["P", "2i", 0.2059, 0.7042, 0.8759], ["P", "2i", 0.273, 0.4272, 0.4508], ["P", "2i", 0.3409, 0.914, 0.5625], ["P", "2i", 0.3912, 0.1691, 0.2316], ["P", "2i", 0.4016, 0.6317, 0.0993]], "relaxed_in": "r²SCAN", "starting_structure": "a measured one from the Crystallography Open Database"}, "notes_on_the_results": {"notes": ["Band gap by QSGW with the vertex: 1.71 eV, indirect, from a point near k = (−0.23, 0.37, 0.23) to a point near k = (−0.18, 0.06, 0.36). At their nearest, the two edges' k-points lie 0.28 Å⁻¹ apart. The least direct gap is 1.93 eV, at a point near k = (−0.21, 0.31, 0.21). Here k is in the reciprocal axes of the conventional cell.", "Between the two edge states HSE06 gives a gap of 1.92 eV, one step of GW from it gives 1.85, QSGW gives 1.79 and QSGW with the vertex gives 1.71."], "on_the_method": {"caveats": ["The vertex's step is from 8 k-points, with 42 filled bands and 29 empty ones. The numerical error is about ±0.24 eV, its largest part from the wide broadening with which the cycles were run."], "uncertainty_of_the_calculation": {"band gap": "0.24 eV"}}}, "run_times": {"this_calculation": ["Our DFT code, G₀W₀@HSE06 quasiparticle energies with their ground state (15 atoms, 12 k-points, 586 bands, 100 eV screening cutoff): 54 s on 4 vCPUs (AMD EPYC).", "Our DFT code, G₀W₀@HSE06 quasiparticle energies with their ground state (15 atoms, 32 k-points, 586 bands, 100 eV screening cutoff): 48 s on 16 vCPUs (AMD EPYC).", "Our DFT code, G₀W₀@r²SCAN quasiparticle energies with their ground state, 3 runs (15 atoms, 2 k-points): from 11 s (586 bands, 100 eV screening cutoff) to 24 s (1,181 bands, 165 eV screening cutoff) on 4 vCPUs (AMD EPYC), summing to 52 s.", "Our DFT code, G₀W₀@r²SCAN quasiparticle energies with their ground state (15 atoms, 2 k-points, 2,283 bands, 260 eV screening cutoff): 21 s on 16 vCPUs (AMD EPYC).", "Our DFT code, r²SCAN single point with band energies, 2 runs (15 atoms, 45 k-points): 6 s (bands at 3 k-points) and 7 s (bands at 16 k-points) on 4 vCPUs (AMD EPYC)."]}}